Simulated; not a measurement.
{"formula": "Cu2HgGeTe2S2", "space_group": "Fmm2", "property": "surface energy and work function", "of": {"face": "(1 1 1)", "terminations": ["half a plane of Hg, with S at 0.77 Å beneath it as cut", "half a plane of Hg, with Te at 0.64 Å beneath it as cut"]}, "method": {"name": "r²SCAN on a slab", "program": "dft", "known_error": "In our r²SCAN tests, work functions were 0.2 eV too low on average and up to 0.7 (37 faces of 16 crystals), and five elements' mean surface energies within 21% of measurement; compounds' are untested."}, "notes": ["The surface stress is rough: in our test on one face of a metal, it went from 0.8 to 1.9 N/m with the mesh and the thickness.", "The cut leaves half of one plane on each side, and a face that ends in a whole plane can have very different values.", "The cut breaks 2.7 Cu–S (2.33 Å), 2.7 Cu–Te (2.57 Å), 2.7 Hg–S (2.71 Å) and 2.7 Hg–Te (2.76 Å) bonds per nm², for the two new faces together.", "The slab's two sides differ, so its energy and stress are their means, and any pair of numbers is in the order of the terminations.", "The slab is bare and stoichiometric. A learned potential (PET-OMat) chose its cut and starting positions, from which r²SCAN relaxed it, with its middle held. A reconstruction may have been missed, and no other thickness was tried.", "The values leave out spin–orbit coupling.", "The remaining notes are on the crystal's structure and ground state.", "r²SCAN puts Cu's and Ag's filled d levels too high, so such a compound's gap is typically 0.6 to 1.1 eV too narrow, and can close."], "caution": "Some of these results are doubtful; see the notes after them.", "structure": {"cell": {"a": 8.285, "b": 8.332, "c": 11.199}, "sites": [["Cu", "8b", 0.25, 0.25, 0], ["Hg", "4a", 0, 0, 0.2197], ["Ge", "4a", 0, 0, 0.7109], ["Te", "8c", 0, 0.2322, 0.8642], ["S", "8d", 0.2231, 0, 0.5901]], "relaxed_in": "r²SCAN", "starting_structure": "a calculated one from the Open Quantum Materials Database", "slab": {"atoms": 48, "thickness_A": 15.6, "surface_cell": {"a": 6.98, "b": 10.83, "gamma": 79.3}}}, "values": {"mean_surface_energy_J_per_m2": 0.29, "work_function_eV": null, "mean_tensile_surface_stress_averaged_over_directions_N_per_m": -0.1, "outer_atoms_move_out_from_slab_middle_A": [{"Hg": -1.08}, {"Hg": -0.98}]}, "ground_state": {"method": "r²SCAN", "program": "dft", "energy_above_hull_meV_per_atom": 81, "magnetic_order": "none"}, "notes_on_the_results": {"notes": ["The crystal has next to no gap, but the slab has one of 0.37 eV, and its Fermi level is taken at the middle of that. So its levels are unreliable, and aren't given as values.", "Relaxing moves Hg atoms by up to 1.3 Å, so the values are of a face that has rearranged, and may no longer end as it was cut.", "The atoms of so soft a crystal can stay where the learned potential left them, with forces under the limit, so the outer atoms' moves are unsure.", "Another cut of this face gives 0.37 J/m², as the mean of its two sides."]}, "run_times": {"this_property": ["The learned potential PET-OMat, first guess at the structure, which DFT may not use (8 atoms): 13 s on 4 vCPUs (AMD EPYC).", "The learned potential PET-OMat, screening and relaxations of candidate slabs, 3 runs (at most 112 atoms): from 63 s (1 face) to 4.0 min (13 faces) on 16 vCPUs (Intel Xeon), summing to 6.2 min.", "r²SCAN relaxation in a fixed cell, 5 runs (cell with vacuum): from 58 s (32 atoms, 28 k-points, 6 steps) to 4.3 min (24 atoms, 42 k-points, 8 steps) on 16 vCPUs, summing to 11 min.", "r²SCAN single point, 9 runs: from 27 s (8 atoms, 1,040 k-points) to 3.6 min (48 atoms, 40 k-points, cell with vacuum) on 16 vCPUs, summing to 16 min.", "r²SCAN single point with band energies, 3 runs (cell with vacuum): from 2.3 min (32 atoms, 50 k-points, bands at 22 k-points) to 4.5 min (48 atoms, 40 k-points, bands at 17 k-points) on 16 vCPUs (Intel Xeon), summing to 9.4 min.", "Together these used 11 vCPU-hours.", "These runs were for 5 cuts of its faces together."]}}